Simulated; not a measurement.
{"formula": "Ba2In2O5", "space_group": "C2/m", "property": "refractive index and optical absorption", "method": {"name": "r²SCAN by independent particles, moved to HSE06's gap, without excitons, local fields, phonons or spin–orbit coupling", "program": "dft", "known_error": "In our tests on 54 crystals with direct gaps over 1.2 eV, it missed the refractive index measured below the gap by 3% on average, while Abbe numbers were about a quarter too high, and absorption near the edge was often only half the measured."}, "notes": ["The onsets share the error of HSE06's gap. In our tests on 31 oxides and halides of Zn, Cd, Ga, In, Ge, Sn or Sb, HSE06's gap was nearly always narrower than the measured one, by 0.55 eV on average.", "The remaining notes are on the crystal's structure and ground state.", "The gap of an oxide of Zn, Cd, In or tetravalent Sn in r²SCAN is often half the real one."], "caution": "The crystal's structure or ground state is in some doubt; see the notes after the results.", "structure": {"cell": {"a": 11.829, "b": 4.347, "c": 6.357, "beta": 108.98}, "sites": [["Ba", "4i", 0.3905, 0, 0.6743], ["In", "4i", 0.1463, 0, 0.8779], ["O", "2a", 0, 0, 0], ["O", "4i", 0.1527, 0, 0.561], ["O", "4i", 0.3348, 0, 0.0669]], "relaxed_in": "r²SCAN", "starting_structure": "a calculated one from the Alexandria database"}, "values": {"refractive_index_at_long_wavelengths": 1.96, "electronic_permittivity": 3.83, "refractive_index_at_589_nm": 2.01, "refractive_index_at_589_nm_by_polarisation": {"at 36° from c": 1.97, "along b": 2.01, "at 17° from a": 2.06}, "birefringence_at_long_wavelengths": 0.081, "birefringence_at_589_nm": 0.09, "abbe_number": 22, "onset_of_direct_absorption_at_1_per_μm_eV": 3.36, "onset_above_band_gap_eV": 0.19, "onset_of_direct_absorption_at_10_per_μm_eV": 4.26, "direct_absorption_at_589_nm_per_μm": 0, "efficiency_of_an_ideal_solar_cell_0.5_μm_thick_by_direct_absorption_percent": 1.8}, "ground_state": {"method": "r²SCAN", "program": "dft", "energy_above_hull_meV_per_atom": 65, "magnetic_order": "none"}, "notes_on_the_results": {"notes": ["Every transition is moved up by 0.93 eV, which makes the least direct gap 3.28 eV, as in HSE06. The band gap in HSE06 is 3.17 eV, and without phonons nothing is absorbed between the two.", "The transition across r²SCAN's least direct gap, at Γ, is allowed: its Kane energy 2|p|²/m is 1.30 eV, as a mean over polarisations.", "Some polarisation reaches 1 per μm at 3.29 eV, and at 3.60 eV all of them do, a spread of 0.31 eV. The first polarisation lies at 33° from a and the last at 14° from c, 90° apart.", "Up to 10 eV, the mean ε₂, smoothed, has peaks of 3.3 at 6.6 eV and 3.7 at 7.7 eV.", "Sunlight (AM1.5G) offers 1.1 mA/cm² above the band gap of 3.17 eV, of which a film 500 nm thick on a mirror, with no reflection at its front, absorbs 0.7 by direct transitions. With only the radiative loss of a perfect absorber with that gap, a film's efficiency would be 1.8%.", "The remaining notes are on the crystal's structure and ground state.", "Another structure of this formula, one from the Materials Project in space group Ima2, lies 63 meV per atom below the crystal."]}, "run_times": {"this_property": ["HSE06 single point with band energies (9 atoms, 72 k-points, bands at 4 k-points): 21 s on 16 vCPUs (AMD EPYC).", "r²SCAN single point with independent-particle optics, 2 runs (9 atoms, 135 k-points): 24 s (1 k-point for the optics, 25 empty bands) and 8.0 min (42 empty bands) on 4 vCPUs (AMD EPYC).", "Together these used 39 vCPU-minutes."]}}